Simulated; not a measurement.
{"formula": "Na2SO4", "space_group": "Fddd", "property": "the electronic and static permittivities, Born charges and optical vibrations at Γ", "method": {"name": "the dielectric response, starting from the crystal as relaxed in HSE06", "program": "our DFT code", "run_in": "HSE06", "as_run": ["Our DFT code calculated the response to a field and the vibrations at Γ by perturbation theory in HSE06, for the relaxed crystal. The force constants come from a coarser k-mesh than usual, and are corrected by the change that r²SCAN shows between the two."], "by_quantity": ["birefringence: HSE06, of the electrons alone, at long wavelengths; in size", "refractive index: HSE06, of the electrons alone, at long wavelengths"], "in_general": "Perturbation theory gives the electronic permittivity and, except in most magnets, the Born charges. Where it can't take the ground state's functional, another stands in. Harmonic vibrations give the ions' part. Against measurements, r²SCAN's electronic permittivity was typically 5% off (HSE06's 2%), at worst 31% high or 66% low, and the top frequency 3%. Across 120 crystals, r²SCAN's static permittivity was typically 4% off below 20, and 21% above. Our DFT code gives the electrons' response and force constants. A repeat uses VASP. Our own scripts take slopes where runs give only forces or Berry phases, impose symmetry and sum rules, find the modes, and apply Gonze and Lee's formulas."}, "notes": ["Our DFT code calculated the response to a field and the vibrations at Γ by perturbation theory in HSE06, for the relaxed crystal. The force constants come from a coarser k-mesh than usual, and are corrected by the change that r²SCAN shows between the two."], "structure": {"origin_choice": 2, "cell": {"a": 5.887, "b": 9.862, "c": 12.323}, "sites": [["Na", "16f", 0.125, 0.4393, 0.125], ["S", "8a", 0.125, 0.125, 0.125], ["O", "32h", 0.0199, 0.2866, 0.4426]], "relaxed_in": "HSE06", "starting_structure": "a measured one from the Crystallography Open Database"}, "values": {"electronic_permittivity": 2.12, "static_permittivity": 5.8, "refractive_index": 1.457, "birefringence": 0.015, "lowest_optical_vibration_at_Γ_in_cm⁻¹": 88, "highest_vibration_at_Γ_without_the_longitudinal_shift_in_cm⁻¹": 1173, "highest_vibration_at_Γ_with_the_longitudinal_shift_in_cm⁻¹": 1226}, "notes_on_the_results": {"notes": ["Electronic permittivity ε∞, with the ions held: 2.10 along a, 2.15 along b and 2.12 along c, with a mean of 2.12. Well below the gap and above the vibrations, the mean gives a refractive index of 1.457, and the birefringence is 0.015.", "Born charges in e, as means over directions: Na +1.12, S +3.22, O −1.36 (principal values −2.09, −1.04 and −0.95).", "Static permittivity, with the ions free and the cell held: 6.09 along a, 6.99 along b and 4.23 along c, with a mean of 5.77. Of the 3.65 that the ions add to the mean, 1.10 comes from the vibration at 161 cm⁻¹ (kinetic energy 62% Na and 29% O), 0.92 from that at 144 cm⁻¹ (55% O and 40% Na) and 0.55 from that at 172 cm⁻¹ (69% O and 28% Na). The polar vibrations' mean frequency, weighted by what each adds and taken over inverse squares, is 175 cm⁻¹.", "Optical vibrations at Γ, without the longitudinal shift, run from 88 to 1173 cm⁻¹, and number 39. The lowest one's kinetic energy is 46% Na, 42% O and 13% S, and the highest one's 55% O and 45% S. With the field that a long polar wave brings, the highest frequency in any direction is 1226 cm⁻¹."]}, "run_times": {"this_calculation": ["Our DFT code, HSE06 DFPT Γ-point phonons with their ground state (14 atoms, 3×3×3 k-mesh): 4.0 min on 16 vCPUs (AMD EPYC).", "Our DFT code, r²SCAN DFPT Γ-point phonons with their ground state, 2 runs (14 atoms): 45 s (3×3×3 k-mesh) and 95 s (63 k-points) on 16 vCPUs (Intel Xeon).", "Our DFT code, HSE06 single point (14 atoms, 16 k-points): 8 s on 16 vCPUs (AMD EPYC).", "Our DFT code, HSE06 DFPT permittivity and Born charges with their ground state (14 atoms, 16 k-points): 90 s on 16 vCPUs (AMD EPYC).", "Together these used 2.1 vCPU-hours."]}}